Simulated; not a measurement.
{"formula": "HfGeO4", "space_group": "I4_1/a", "property": "point defect", "of": {"defect": "interstitial Hf"}, "method": {"name": "HSE06 supercell at one k-point, with the atoms relaxed from where r²SCAN left them after a search in PBEsol, and corrected for its size", "program": "VASP 6.6.1, with our DFT code for the band gap and the permittivities, and pydefect 0.10.1 for the correction", "known_error": "This sort of defect wasn't checked systematically, but donors' levels deeper than 0.1 eV were 0.3 eV from measured ones on average, and anion vacancies' 0.5 eV; those tests had no relaxation in the hybrid."}, "notes": ["Charges from +5 to 0 were calculated, in a supercell of 96 atoms whose images lie 9.7 Å apart. There, at one mean-value k-point, away from Γ, VASP relaxed 18 defect structures with PBEsol, and then, with r²SCAN, the best at each charge that the defect held. A relaxation stops, often at its first step in the second functional, once it is predicted to gain under 4 meV more in the first or 8 meV in the second, and that gain is counted. One that runs out of steps may have up to 50 meV left. The size correction (after Kumagai and Oba) uses a static permittivity of 13.9 to 17.3 by axis.", "Each charge's spin was chosen at a k-point that splits degenerate levels, and in PBEsol unless another came close there, so a higher one may be the true one. Only its likeliest places were calculated, so a lower one may have been missed. Only the nearest neighbours are listed, so longer bonds may be left out.", "The remaining notes are on the crystal's structure and ground state.", "The gap in r²SCAN is typically 20 to 30% too narrow, by our tests."], "caution": "Some of these results are doubtful; see the notes after them.", "structure": {"origin_choice": 2, "cell": {"a": 4.854, "c": 10.52}, "sites": [["Hf", "4a", 0, 0.25, 0.125], ["Ge", "4b", 0, 0.25, 0.625], ["O", "16f", 0.1725, 0.0183, 0.2933]], "relaxed_in": "r²SCAN", "starting_structure": "a measured one from the Crystallography Open Database"}, "values": {"host_band_gap_eV": 6.24}, "ground_state": {"method": "r²SCAN", "program": "our DFT code", "energy_above_hull_meV_per_atom": 0, "magnetic_order": "none"}, "notes_on_the_results": {"notes": ["VASP then relaxed the perfect cell and seven of the defect's structures in HSE06, on the same lattice. The perfect cell's atoms hardly moved. The valence-band top is the perfect cell's highest level, moved by r²SCAN's step from its k-point to the true top. The gap of 6.24 eV is HSE06's by our DFT code on r²SCAN's structure, plus the 0.03 eV by which relaxing widened it at the cell's k-point. These values leave out spin–orbit coupling, which hardly changes the ground state's gap.", "The study in r²SCAN has these doubts. At a charge of +5, but for the move of the valence-band top to HSE06's, holes are bound hardly more deeply than in the perfect crystal, if at all, and may lie on the host. So that charge isn't counted. Whether a charge more positive than +4 is stable isn't known, since that turns on an energy that this method can't give. The hybrid started only from its structures, so a level beside a charge of +5 isn't settled here either.", "With r²SCAN, VASP also ran the states that are stable or nearly so in a larger supercell, of 192 atoms whose images lie 13.7 Å apart, but at a charge of +5, a carrier that was held in the first cell didn't stay localised there. So they all keep the first cell's energies, of which that state's is less sure than usual.", "As the Fermi level rises through the gap, the defect's charge seems to go from +5 to +4, then +2, then 0. (+5/+4) isn't settled, and came out 0.03 eV above the valence-band top and 6.21 eV below the conduction-band bottom. (+4/+2) lies 4.05 eV above the valence-band top and 2.19 eV below the conduction-band bottom. It takes more than one electron at once (negative U), and there the charge +3 lies 0.61 eV higher. (+2/0) lies 4.18 eV above the valence-band top and 2.06 eV below the conduction-band bottom. It takes more than one electron at once (negative U), and there the charge +1 lies 0.52 eV higher. No negative state was found to be stable in the gap.", "Counting from the valence-band top, the study from r²SCAN's energies, in HSE06's gap of 6.21 eV on r²SCAN's structure, has (+5/+4) at 0.19 eV; (+4/+2) at 4.04 eV; (+2/0) at 4.16 eV. Not all of that study's levels are settled.", "At a charge of +4, it has 6 O at 1.93 to 2.25 Å, and one Ge atom has moved 1.8 Å away from it. At a charge of +5, with one unpaired electron and 84% of the atoms' spin on two O, it has 6 O at 1.91 to 2.25 Å, and one Ge atom has moved 1.8 Å away from it. At a charge of +2, it has 6 O at 1.96 to 2.35 Å. At a charge of 0, it has 6 O at 2.03 to 2.22 Å.", "The defect's own relaxation in HSE06 gained 0.29 eV at +5, 0.04 eV at +4, 0.06 eV at +3, 0.04 eV at +2, 0.03 eV at +1 and 0.03 eV at 0.", "Where Hf has a partly filled d or f shell, its levels are less sure, since its starting structures and spins come from semilocal functionals, and a hybrid too can misplace such a shell. No run was made at a negative charge, since the search stops where PBEsol shows no level of the defect's own for more electrons, so such a state isn't ruled out. That near the valence-band top, and at so high a charge, (+5/+4) may not lie in the gap at all, given the error of the correction for the cell's size. At a charge of +5 the correction for the cell's size is 2.9 eV. It takes the charge as a point, and hasn't been tested here at so high a charge, so what rests on that state is less sure than usual.", "HSE06 often makes so wide a gap too narrow, by a few tenths of an eV or, in the widest, by over 2 eV, so levels may lie further from one edge or both than is given, and one just inside the true gap may be missed."]}, "run_times": {"this_property": ["Our DFT code, r²SCAN single point (12 atoms, 75 k-points): 5 s on 4 vCPUs (Intel Xeon 6975P-C).", "Our DFT code, HSE06 single point with band energies (12 atoms, 4×4×4 k-mesh, bands at 2 k-points): 31 s on 16 vCPUs (AMD EPYC).", "Our DFT code, r²SCAN single point with band energies (12 atoms, 147 k-points, bands at 4 k-points): 5 s on 4 vCPUs (Intel Xeon 6975P-C).", "Our DFT code, r²SCAN DFPT Γ-point phonons, permittivity and Born charges with their ground state (12 atoms, 75 k-points, further k-points of its own for the field's response): 48 s on 4 vCPUs (Intel Xeon 6975P-C).", "pydefect, finite-size charge corrections, 39 runs: 2 to 5 s each on 4 vCPUs, summing to 1.9 min.", "Its runs, timed or not, include those on the perfect crystal, and the semilocal search for the defect's structures."]}}